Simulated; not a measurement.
{"formula": "Co6O5F7", "space_group": "P1", "property": "band gap", "method": {"name": "HSE06, without phonons or spin–orbit coupling", "program": "dft", "known_error": "In our tests on 44 magnetic insulators of 3d metals, HSE06 missed the measured gap, mostly an edge of absorption, by 0.7 eV on average, and was usually too wide."}, "notes": ["The least direct gap is taken within one spin.", "HSE06's band edges were sought on its k-mesh, at points where the ground state's bands lie at or near their edges, and where its own levels pointed to a narrower gap. So a place that symmetry doesn't fix is usually taken from those bands, and is only rough.", "Coordinates of k are in the reciprocal axes of the conventional cell.", "The remaining notes are on the crystal's structure and ground state.", "r²SCAN+U can choose the wrong magnetic order, or give one to a crystal that really has none."], "caution": "The crystal's structure or ground state is in some doubt; see the notes after the results.", "values": {"band_gap_eV": 1.72, "gap_type": "between opposite spins", "valence_top_at": "zone-boundary point k = (0.5, 0.5, 0)", "conduction_bottom_at": "zone-boundary point k = (0, 0, 0.5)", "least_direct_gap_eV": 1.93, "least_direct_gap_at": "near k = (0.17, 0.41, 0.04)", "sizes_of_the_largest_moments_within_atomic_spheres_μB": {"Co": 3.03, "O": 0.33}}, "structure": {"cell": {"a": 5.461, "b": 5.549, "c": 6.921, "alpha": 74.85, "beta": 73.85, "gamma": 71.9}, "sites": [["Co", "1a", 0, 0, 0], ["Co", "1a", 0.0194, -0.0139, 0.5099], ["Co", "1a", 0.3452, 0.3079, 0.6684], ["Co", "1a", 0.3737, 0.3004, 0.1727], ["Co", "1a", 0.6938, 0.6782, 0.3418], ["Co", "1a", 0.6977, 0.5971, 0.8181], ["O", "1a", 0.2639, 0.2135, 0.4644], ["O", "1a", 0.4526, 0.3922, 0.8747], ["O", "1a", 0.6628, 0.0164, 0.1656], ["O", "1a", 0.7939, 0.7439, 0.5377], ["O", "1a", 0.9989, 0.325, 0.8286], ["F", "1a", 0.0698, 0.607, 0.1677], ["F", "1a", 0.1309, 0.0667, 0.1991], ["F", "1a", 0.3279, 0.6797, 0.4973], ["F", "1a", 0.3933, 0.9169, 0.8424], ["F", "1a", 0.6088, 0.5471, 0.1368], ["F", "1a", 0.7053, 0.2911, 0.5046], ["F", "1a", 0.9262, 0.8489, 0.8141]], "relaxed_in": "r²SCAN+U (U = 2.3 eV on Co)", "starting_structure": "a calculated one from the Materials Project"}, "ground_state": {"method": "r²SCAN+U", "program": "dft", "energy_above_hull_meV_per_atom": 134, "band_gap_eV": 0.68, "magnetic_order": "ferrimagnetic", "kind_of_order_is_decided_in_this_method": false}, "notes_on_the_results": {"notes": ["The valence top is in the majority spin, and the conduction bottom in the other.", "The remaining notes are on the crystal's structure and ground state.", "Another structure of this formula, one from the Materials Project in space group P1 too but with its atoms arranged differently, lies 19 meV per atom below the crystal."]}, "run_times": {"this_property": ["HSE06 single point with band energies (18 atoms, 48 k-points, bands at 7 k-points, spin-polarised): 2.2 min on 16 vCPUs (AMD EPYC)."]}}